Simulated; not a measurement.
{"formula": "YTiGa", "space_group": "P4/nmm", "property": "magnetic ground state among collinear orders", "method": {"name": "r²SCAN", "program": "dft", "known_error": "On metals with no moment on V to Ni or in an f shell in our tests, it told rightly whether a magnet has a net moment or is an antiferromagnet in 4 of 7, gave moments to 7 of 18 that have no magnetic order, and made weak magnets' moments several times too large. Its competing phases and elements may have used any of our builds. Put on one zero, their energies agreed within 0.13 meV per atom in nine of ten, but about one magnetic run in fifty ended in another state."}, "notes": ["The moments are spins alone, and a site's is that within a sphere whose radius is about 0.4 of its atom's shortest bond.", "The polarisation is averaged over about 0.1 eV.", "r²SCAN can give a metal moments that are too large, or that the real one lacks, and can choose the wrong order."], "caution": "Some of these results are doubtful; see the notes after them.", "structure": {"origin_choice": 2, "cell": {"a": 4.109, "c": 7.755}, "sites": [["Y", "2c", 0.25, 0.25, 0.3519], ["Ti", "2a", 0.75, 0.25, 0], ["Ga", "2c", 0.25, 0.25, 0.7616]], "relaxed_in": "r²SCAN", "starting_structure": "a calculated one from the Alexandria database"}, "values": {"magnetic_order": "ferromagnetic", "kind_of_order_is_decided_in_this_method": false, "net_moment_μB_per_formula_unit": 2.15, "magnetisation_T": 0.38, "site_moments_μB": {"Y": 0.23, "Ti": 1.14, "Ga": -0.07}, "spin_polarisation_at_fermi_level_percent": 52, "list_of_orders": [{"order": "parallel spins", "energy_meV_per_magnetic_atom": 0}, {"order": "spins opposed in 1/4 of the Ti–Ti pairs at 2.91 Å and none at 7.76 Å", "energy_meV_per_magnetic_atom": 19.8}, {"order": "spins opposed in none of the Ti–Ti pairs at 2.91 Å and half at 7.76 Å (0.7 μB on Ti)", "energy_meV_per_magnetic_atom": 26}, {"order": "spins opposed in none of the Ti–Ti pairs at 2.91 Å and all at 7.76 Å (0.7 μB on Ti)", "energy_meV_per_magnetic_atom": 27}, {"order": "spins opposed in all of the Ti–Ti pairs at 2.91 Å and none at 7.76 Å (0.5 μB on Ti)", "energy_meV_per_magnetic_atom": 90}]}, "ground_state": {"method": "r²SCAN", "program": "dft", "energy_above_hull_meV_per_atom": 17}, "notes_on_the_results": {"notes": ["By their coarse meshes of k-points, the list's energies can be several meV off.", "The magnetic order is undecided, since the lowest states are too close to rank with confidence. One of them has opposed spins and no net moment, and the values are for another.", "This is the lowest state found from 11 collinear starts. The list's distances and energies, per Ti, are from rougher runs with fewer k-points, on the structure relaxed from parallel spins. With the two compared states relaxed and with the full k-points, the best other state of short period (spins opposed in none of the pairs at 2.91 Å and all at 7.76 Å) lies 6.9 meV per Ti higher. An order that turns over less often, as with two layers up and two down, or unevenly, as with one spin in four, lies closer to parallel spins, at +2.9 meV per Ti with the full k-points, but isn't counted as the best other state. At least one more order whose period is longer than the shortest in its direction lies closer too, and isn't counted either. The list leaves out further states, from +28 up."]}}